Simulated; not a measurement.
{"formula": "Sr2Pt2Sn3", "space_group": "C2/m", "property": "optical response and colour of a metal", "method": {"name": "r²SCAN", "program": "dft", "known_error": "In our tests on 21 metals, its reflectance near 633 nm missed the measured one by 4 percentage points in the median, but by 19 to 28 in copper, TiN and AuAl₂, and in an earlier test by 38 in VN."}, "notes": ["The spectrum is that of independent particles, without local fields or spin–orbit coupling. The free electrons' damping isn't calculated, but taken as 0.1 eV. The transitions between bands are smeared by 0.1 eV, and their lifetimes, which would smooth peaks and dips, are left out.", "A reflectance is a flat surface's at normal incidence, and the colour is that of its mirror reflection in daylight. They and ε are means over polarisations. The film is free-standing and has that mean ε, and the sunlight is AM1.5G. The sphere is far smaller than the wavelength, and a value for a range is a mean over photon energy.", "The lowest plasmon is taken as the first energy at which ε₁ rises through zero with an ε₂ under 2, or under 5 if that zero is sharp. The strongest peak of energy loss can lie far higher. Over 8 eV ε₁ often grazes zero, so the plasmon can be many eV wide, and another zero could have counted. Its energy hasn't been tested against measurement."], "structure": {"cell": {"a": 11.501, "b": 4.38, "c": 7.793, "beta": 116.57}, "sites": [["Sr", "4i", 0.3547, 0, 0.2123], ["Pt", "4i", 0.3594, 0, 0.7683], ["Sn", "2a", 0, 0, 0], ["Sn", "4i", 0.1294, 0, 0.4446]], "relaxed_in": "r²SCAN", "starting_structure": "a calculated one from the Alexandria database"}, "values": {"unscreened_plasma_energy_of_free_electrons_eV": 3.94, "least_unscreened_plasma_energy_over_polarisations_eV": 3.3, "polarisation_of_plasmon_and_onset": "in the direction in which the crystal conducts best", "lowest_plasmon_eV": 12.07, "interband_onset_eV": null, "reflectance_percent": {"450 nm": 51, "550 nm": 55, "633 nm": 55, "650 nm": 55}, "permittivity_at_633_nm": {"ε1": -3.8, "ε2": 16}, "interband_ε2": {"0.5 eV": 65, "0.75 eV": 43, "1 eV": 32, "1.25 eV": 29, "1.5 eV": 23, "2 eV": 16, "3 eV": 8.6, "5 eV": 6.3}, "plasmonic_quality_−ε1/ε2_at_633_nm": 0.24, "colour_CIELAB": {"L*": 79, "a*": -3, "b*": 4, "C*": 5}, "sunlight_absorbed_by_an_opaque_piece_percent": 41, "daylight_through_a_10_nm_film_percent": 28, "width_of_hyperbolic_range_eV": 0.0, "absorption_of_a_small_sphere_in_water_um2_per_um3": {"400 to 700 nm": 21, "700 to 1350 nm": 5.9}, "mean_interband_ε2_from_800_to_2500_nm": 36}, "ground_state": {"method": "r²SCAN", "program": "dft", "energy_above_hull_meV_per_atom": 114, "magnetic_order": "none"}, "notes_on_the_results": {"notes": ["The free electrons' plasma energy is 3.94 eV (4.4 at 49° from c, 4.0 along b and 3.3 at 22° from a). The plasmon is given for light polarised in the direction in which the crystal conducts best. With the transitions between bands, the lowest plasmon lies at 12.07 eV, where that polarisation's ε₁ rises through zero and ε₂, with the free electrons' part, is 0.84.", "For light polarised in the direction in which the crystal conducts best, the ε₂ of the transitions between bands is already over 1 at 0.3 eV, the lowest energy that is looked at, so no onset is given. A clear window, in which it stays under 1 just above the plasmon, is looked for only where the plasmon lies under 5 eV.", "At 633 nm, by axis, ε is −9.5 + 19i at 54° from c, −4.9 + 16i along b and 3.1 + 13i at 27° from a. Depending on the polarisation, the reflectance runs from 43 to 64%, a contrast of 21 points.", "The absorption of a small sphere of it in water has no strong, clear peak between 0.5 and 5 eV, but rises to 74 μm² per μm³ by 5 eV. The sphere's plasmon needs ε₁ near −3.5 and a small ε₂.", "From 2.53 eV to 5.46 eV, ε₁ is negative for one polarisation and positive for another, and that is the widest of several such stretches. But to count as hyperbolic it has to be larger in size than ε₂ in both, and no such range is 0.05 eV wide. Within that stretch it comes nearest at 4.12 eV, where ε is −2.9 + 5.9i at 47° from c and 2.2 + 7.2i at 20° from a."]}, "run_times": {"this_property": ["r²SCAN single point with independent-particle optics (7 atoms, 360 k-points, 180-point k-mesh for the optics, 119 bands, k·p interpolation between the k-points): 2.2 min on 4 vCPUs (AMD EPYC)."]}}